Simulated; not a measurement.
{"formula": "Nb3Au", "space_group": "Pm-3n", "property": "sound speeds, the Debye temperature, and rough estimates of the thermal conductivity", "method": {"name": "Christoffel's equation for sound, starting from the crystal as relaxed in rev-vdW-DF2", "program": "VASP 6.6.1", "run_in": "rev-vdW-DF2", "by_quantity": ["Debye temperature, longitudinal speed of sound, transverse speed of sound: rev-vdW-DF2, from the elastic constants"], "in_general": "The elastic constants, from strained cells in the ground state's own method, give the speeds and the Debye temperature. Cahill's model gives the conductivity of a glass, and Slack's formula a rough one for the crystal, with no scattering calculated and the anharmonicity guessed from Poisson's ratio. In our test on 51 measured crystals, with r²SCAN's elastic constants, Slack's was typically off by a factor of 2.6, either way. The ground state's own program gives the stresses. Our own scripts fit the elastic constants to them, and apply the published formulas."}, "structure": {"cell": {"a": 5.208}, "sites": [["Nb", "6c", 0.25, 0, 0.5], ["Au", "2a", 0, 0, 0]], "relaxed_in": "rev-vdW-DF2", "starting_structure": "a measured one from the Crystallography Open Database"}, "values": {"longitudinal_sound_speed_of_a_polycrystal_in_km/s": 4.97, "shear_sound_speed_of_a_polycrystal_in_km/s": 2.38, "Debye_mean_of_the_sound_speeds_in_km/s": 2.59, "highest_sound_speed_in_any_direction_in_km/s": 5.64, "lowest_sound_speed_in_any_direction_in_km/s": 1.87, "acoustic_impedance_of_a_polycrystal_in_MRayl": 55.5, "Debye_temperature_from_the_elastic_constants_in_K": 296, "least_lattice_thermal_conductivity_at_300_K_by_Cahill's_model_in_W/(m_K)": 0.73, "lattice_thermal_conductivity_at_300_K_by_Slack's_formula_in_W/(m_K)": null}, "notes_on_the_results": {"notes": ["Sound, from the elastic constants by VASP's rev-vdW-DF2: in a polycrystal 4.97 km/s lengthwise and 2.38 in shear, from a bulk modulus of 192 GPa, a shear modulus of 63.2 GPa and a density of 11.18 g/cm³. Its acoustic impedance is 55.5 MRayl.", "The three waves' speeds in km/s are 5.64, 1.87 and 1.87 along a. Over all directions they range from 1.87 to 5.64.", "Debye temperature: 296 K, from a mean speed of 2.59 km/s, which is over the single crystal's directions and weights the slowest waves most.", "Cahill's model gives 0.73 W/(m K) at 300 K for the conductivity that its lattice would have as a glass, which is roughly the least that it could have.", "In rev-vdW-DF2 it is a metal, whose electrons carry and scatter heat, so Slack's estimate is left out."]}, "run_times": {"this_calculation": ["The learned potential PET-OMat, finite-difference Hessian to precondition DFT's relaxation, 2 runs (8 atoms): 15 to 16 s each on 4 vCPUs (AMD EPYC).", "VASP, rev-vdW-DF2 relaxation in a fixed cell for the elastic constants, 2 runs (8 atoms, 13×13×13 k-mesh, 4 steps): 29 to 36 min each on 16 vCPUs (AMD EPYC).", "Together these used 17 vCPU-hours."]}}